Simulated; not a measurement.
{"formula": "CrMnIr2", "space_group": "P4/mmm", "property": "Mössbauer parameters", "of": {"nucleus": "193Ir"}, "method": {"name": "r²SCAN", "program": "dft", "known_error": "These runs use the DFT code's usual PAW data, as the ground state did."}, "notes": ["The hyperfine field rests on the calculated magnetic order, leaves out its orbital and dipolar parts, which can be as large, and isn't given as a value. It has hardly been tested at this nucleus, and may be several times off.", "Spin–orbit coupling is left out, which can move the gradients at and beside Ir. In our tests it moved some heavy elements' by next to nothing, and Bi's in Bi₂Se₃ by over half.", "The gradients are those of the magnetic state, whose order, uneven filling of the orbitals or slight distortion can give a site a gradient or an asymmetry that the structure's symmetry forbids.", "The remaining notes are on the crystal's structure and ground state.", "r²SCAN can give a metal moments that are too large, or that the real one lacks, and can choose the wrong order."], "structure": {"cell": {"a": 3.84, "c": 3.678}, "sites": [["Cr", "1a", 0, 0, 0], ["Mn", "1c", 0.5, 0.5, 0], ["Ir", "2e", 0, 0.5, 0.5]], "relaxed_in": "r²SCAN", "starting_structure": "a calculated one from the Alexandria database"}, "values": {"sites": {"Ir": {"isomer_shift_mm_per_s": 1.02, "quadrupole_splitting_mm_per_s": 1.32, "Vzz_1e21_V_per_m2": 8.47, "asymmetry": 0.24, "Vzz_axis": "along c", "contact_hyperfine_field_T": null}}}, "ground_state": {"method": "r²SCAN", "program": "dft", "energy_above_hull_meV_per_atom": 0, "magnetic_order": "ferrimagnetic"}, "notes_on_the_results": {"notes": ["The parameters are for atoms at rest. Velocities are for the γ ray of 73 keV. The splitting has the sign of eQVzz, for the ground level's tabulated quadrupole moment Q of +751 mb (Stone, IAEA, INDC(NDS)-0833, 2021).", "At Ir the calculation gives a contact hyperfine field of −10.9 T, counted as positive along the crystal's net spin moment.", "By Löwdin's projections in the DFT code, Ir's d orbitals hold 7.98 electrons, and dxy + dx²−y² − (dxz + dyz)/2 − dz² is −0.09, with z along the axis of Vzz. These counts move charge from anions to cations, so they compare only between sites with like neighbours, and to about 0.03 electron. A positive imbalance makes Vzz more positive, but uneven p orbitals, which aren't counted, often outweigh it.", "The isomer shift is against Ir metal, from the density at the nucleus by a straight line that is fitted to the measured shifts of 7 sites. So few sites make the known error itself unsure, and five of them are complex ions, which we calculated in salts of our own choice."]}, "run_times": {"this_property": ["r²SCAN single point with electric field gradients (4 atoms, 18,522 k-points, spin-polarised): 74 s on 16 vCPUs (Intel Xeon).", "r²SCAN single point with electric field gradients on a coarser k-mesh as a check (4 atoms, 7,128 k-points, spin-polarised): 3.8 min on 4 vCPUs (Intel Xeon).", "r²SCAN single point (4 atoms, 3,744 k-points, spin-polarised): 81 s on 4 vCPUs (AMD EPYC).", "Together these used 40 vCPU-minutes."]}}